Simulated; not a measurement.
{"formula": "BiNiO(AsO4)", "space_group": "P-1", "property": "magnetic ordering temperature, exchange couplings and magnons", "method": {"name": "r²SCAN+U (U = 2.4 eV on Ni) fit to collinear orders' energies, with a classical Monte Carlo", "program": "The DFT code and UppASD 6.0.2", "known_error": "On oxides and fluorides with a U it was mostly too low, and came within a quarter of the measured ordering temperature for 7 of 9 in our first test but only 1 of 11 in a second, where it gave 0.1 to 2 times the measured one, and it was far too high for a ferromagnetic iodide."}, "notes": ["The couplings are from the energies of collinear orders, with the relaxed crystal held. 22 runs were made, in cells of up to 32 atoms. The k-meshes have 24 to 48 points.", "The magnons are from linear spin-wave theory without anisotropy.", "The Curie–Weiss temperature is much rougher than an ordering temperature, and can have the wrong sign where couplings compete.", "A coupling's neighbours are the number of such pairs that an atom of its first site has, on average.", "With the same couplings, quantum spins S would have mean-field and Curie–Weiss temperatures (S + 1)/S times as large as these classical ones.", "With a U the couplings and magnons may still be too strong. Classical spins order too low, which can hide that in the temperature.", "The values leave out spin–orbit coupling.", "The remaining notes are on the crystal's structure and ground state.", "In our tests on oxides of divalent Mn or Ni, the gap in r²SCAN with a U was mostly too narrow, by up to 1.8 eV.", "With spin–orbit coupling a gap in r²SCAN+U is usually too narrow, so it needn't be nearer the real one than the gap without.", "r²SCAN+U can choose the wrong magnetic order, or give one to a crystal that really has none."], "caution": "The crystal's structure or ground state is in some doubt; see the notes after the results.", "values": {"neel_temperature_K": 9.8, "mean_field_temperature_K": 16, "curie_weiss_temperature_K": -14, "model_keeps_the_order": true, "magnon_bandwidth_meV": 4.4, "fastest_magnon_speed_km_per_s": 2.8, "slowest_magnon_speed_km_per_s": 0.64, "mean_spins_with_what_they_induce_μB": {"Ni": 2.0}, "chief_couplings": [{"pair": "Ni–Ni", "distance_Å": 3.19, "neighbours": 1, "spins": "parallel", "J_meV": 0.11}, {"pair": "Ni–Ni", "distance_Å": 4.91, "neighbours": 1, "spins": "parallel", "J_meV": 0.06}, {"pair": "Ni–Ni", "distance_Å": 5.0, "neighbours": 2, "spins": "half opposed", "J_meV": 0.1}, {"pair": "Ni–Ni", "distance_Å": 5.25, "neighbours": 2, "spins": "opposed", "J_meV": -0.11}, {"pair": "Ni–Ni", "distance_Å": 5.59, "neighbours": 1, "spins": "opposed", "J_meV": -1.78}, {"pair": "Ni–Ni", "distance_Å": 5.68, "neighbours": 1, "spins": "opposed", "J_meV": -0.89}, {"pair": "Ni–Ni", "distance_Å": 6.73, "neighbours": 2, "spins": "opposed", "J_meV": -0.56}, {"pair": "Ni–Ni", "distance_Å": 7.29, "neighbours": 2, "spins": "opposed", "J_meV": -0.02}]}, "structure": {"cell": {"a": 5.249, "b": 6.73, "c": 6.842, "alpha": 111.31, "beta": 107.18, "gamma": 95.77}, "sites": [["Bi", "2i", 0.0948, 0.2656, 0.0345], ["Ni", "2i", 0.3323, 0.8647, 0.7379], ["As", "2i", 0.3419, 0.3127, 0.6109], ["O", "2i", 0.0826, 0.2754, 0.3745], ["O", "2i", 0.2326, 0.1515, 0.7255], ["O", "2i", 0.2691, -0.0013, 0.0475], ["O", "2i", 0.3675, 0.7383, 0.4299], ["O", "2i", 0.4159, 0.5817, 0.7967]], "relaxed_in": "r²SCAN+U (U = 2.4 eV on Ni)", "starting_structure": "a measured one from the Crystallography Open Database"}, "ground_state": {"method": "r²SCAN+U", "program": "dft", "energy_above_hull_meV_per_atom": 0, "magnetic_order": "antiferromagnetic"}, "notes_on_the_results": {"notes": ["They are fitted to E = −Σ J e·e over pairs of unit vectors, so a positive J favours parallel spins. There are 11 couplings, out to 7.3 Å, which take in those of longer bonds. Of the couplings, 2 are too small to tell from none, and taken as none. The fit has no separate term for one bond within that reach. The fit misses the energies by 0.01 meV per spin, where those energies span 4.0 meV per spin.", "All of one atom's couplings add up to: Ni +4.21 meV. In such a sum each counts as positive where it favours this order. In the model, parallel spins lie 3.9 meV per spin above this order, with the structure held.", "In the model this order is stable against every small turn, so no spiral, canting or other order lies lower.", "The remaining notes are on the crystal's structure and ground state.", "The ground state's band edges weren't searched for again with spin–orbit coupling, so its gap with that may be too wide."]}, "run_times": {"this_property": ["r²SCAN+U single point, 22 runs (spin-polarised): from 12 s (16 atoms, 48 k-points) to 66 s (32 atoms, 24 k-points) on 16 vCPUs, summing to 9.8 min.", "UppASD, classical Heisenberg Monte Carlo temperature scan with the model's ground state and spin waves (4 spins and 24 couplings per cell, supercells of some thousands of spins): 16 s on 16 vCPUs (Intel Xeon).", "Together these used 2.7 vCPU-hours."]}}